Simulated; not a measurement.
{"formula": "Y6AgZn3", "space_group": "P2_1/m", "property": "plasma frequency and Fermi velocity", "method": {"name": "r²SCAN", "program": "The DFT code and BoltzTraP2 26.3.1", "known_error": "In our tests on 28 metals, its plasma frequencies missed the measured ones by 13% in the median and were mostly too high, most of all in the magnets Fe and FeSn, at 1.7 and 2.6 times the measured."}, "notes": ["BoltzTraP2 interpolated the bands from 846 irreducible k-points. The sums over the Fermi surface are at 300 K, without spin–orbit coupling. The plasma frequency is Drude's, unscreened. All electrons are taken to have one mean free path λ, which isn't calculated. Correlations that make electrons heavier are left out."], "values": {"plasma_frequency_eV": 1.52, "rms_fermi_velocity_1e5_m_per_s": 1.63, "resistivity_times_mean_free_path_1e-16_ohm_m2": 38.9, "lowest_plasma_frequency_eV": 1.34, "highest_plasma_frequency_eV": 1.63, "resistivity_times_mean_free_path_along_best_axis_1e-16_ohm_m2": 35.3, "resistivity_times_mean_free_path_along_worst_axis_1e-16_ohm_m2": 47.1}, "structure": {"cell": {"a": 9.3, "b": 4.906, "c": 11.581, "beta": 107.73}, "sites": [["Y", "2e", -0.0009, 0.25, 0.3866], ["Y", "2e", 0.2205, 0.25, 0.0134], ["Y", "2e", 0.3548, 0.25, 0.6196], ["Y", "2e", 0.3835, 0.25, 0.3495], ["Y", "2e", 0.6267, 0.25, 0.1468], ["Y", "2e", 0.8564, 0.25, 0.8023], ["Ag", "2e", 0.5749, 0.25, 0.865], ["Zn", "2e", 0.1487, 0.25, 0.7534], ["Zn", "2e", 0.7325, 0.25, 0.5284], ["Zn", "2e", 0.953, 0.25, 0.117]], "relaxed_in": "r²SCAN", "starting_structure": "a calculated one from the Alexandria database"}, "ground_state": {"method": "r²SCAN", "program": "dft", "energy_above_hull_meV_per_atom": 65, "magnetic_order": "none"}, "notes_on_the_results": {"notes": ["The plasma frequency is 1.63 eV along b, 1.58 at 20° from [101] and 1.34 at 7° from [10−1], with a root mean square of 1.52. On their own k-mesh, these sums have 0.84 states per eV and atom at the Fermi level.", "The resistivity times λ is 35.3 × 10⁻¹⁶ Ω m² at 22° from [101], 36.3 along b and 47.1 at 9° from [10−1], with a harmonic mean of 38.9."]}, "run_times": {"this_property": ["r²SCAN single point with band energies, 7 runs (20 atoms, 96 k-points): from 30 s (bands at 49 k-points) to 2.4 min (bands at 846 k-points) on 16 vCPUs (Intel Xeon), summing to 9.6 min.", "BoltzTraP2, band interpolation and Boltzmann transport, 4 runs (20 atoms): from 2 s (12 bands, 121 irreducible k-points) to 6 s (12 bands, 846 irreducible k-points) on 4 vCPUs (AMD EPYC), summing to 14 s.", "Together these used 2.6 vCPU-hours."]}}